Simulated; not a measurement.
{"formula": "Sr4V3O10", "space_group": "Immm", "property": "Raman spectrum", "method": {"name": "harmonic modes at Γ, from force constants by displacements in r²SCAN+U", "program": "The DFT code, with our own scripts for the modes and their symmetries", "known_error": "In our tests on 8 metals, half of 23 measured Raman lines were met within 2.1%, but three were 13 to 15% off."}, "notes": ["Only a few kinds of bond are examined in naming a mode's motion, so it may also stretch others.", "The lines' areas aren't calculated.", "The magnetic order has less symmetry than the atoms, and the modes are averaged over its domains, so any splitting that it causes is left out.", "Scattering by magnons is left out.", "The k-points can move a metal's low modes far: in our tests a denser mesh raised one by half in one metal, and made a large imaginary one real in another.", "Wavevectors q are in the reciprocal axes of the conventional cell.", "The remaining notes are on the crystal's structure and ground state.", "r²SCAN+U can choose the wrong magnetic order, or give one to a crystal that really has none.", "A U can give moments to a compound with one d electron that really has none, as it does the metal SrVO₃, and VO₂, whose ions really pair.", "With a U, an order of the d orbitals can distort a crystal far more than it really does."], "caution": "Some of these results are doubtful; see the notes after them.", "structure": {"cell": {"a": 3.845, "b": 3.898, "c": 27.657}, "sites": [["Sr", "4i", 0, 0, 0.2988], ["Sr", "4i", 0, 0, 0.4307], ["V", "2a", 0, 0, 0], ["V", "4i", 0, 0, 0.1389], ["O", "2b", 0, 0.5, 0.5], ["O", "2d", 0.5, 0, 0.5], ["O", "4i", 0, 0, 0.0718], ["O", "4i", 0, 0, 0.2078], ["O", "4j", 0.5, 0, 0.1389], ["O", "4j", 0.5, 0, 0.3609]], "relaxed_in": "r²SCAN+U (U = 1 eV on V)", "starting_structure": "a calculated one from the Materials Project"}, "values": {"lines_allowed_by_symmetry": 21, "strongest_line_cm-1": null, "strongest_line_percent_of_area": null, "strongest_line_efficiency_1e-9_per_cm_per_sr": null, "total_efficiency_1e-9_per_cm_per_sr": null, "lines": [{"frequency_cm-1": 70, "symmetry": "B2g", "kinetic_energy_and_motion": "Sr 63%, V 24%"}, {"frequency_cm-1": 71, "symmetry": "B3g", "kinetic_energy_and_motion": "Sr 61%, V 28%"}, {"frequency_cm-1": 114, "symmetry": "B2g", "kinetic_energy_and_motion": "Sr 98%"}, {"frequency_cm-1": 117, "symmetry": "B3g", "kinetic_energy_and_motion": "Sr 99%"}, {"frequency_cm-1": 138, "symmetry": "Ag", "kinetic_energy_and_motion": "Sr 81%"}, {"frequency_cm-1": 177, "symmetry": "B3g", "kinetic_energy_and_motion": "O 43%, Sr 34%, V 23%"}, {"frequency_cm-1": 178, "symmetry": "B2g", "kinetic_energy_and_motion": "O 40%, Sr 35%, V 25%"}, {"frequency_cm-1": 184, "symmetry": "Ag", "kinetic_energy_and_motion": "Sr 92%"}, {"frequency_cm-1": 205, "symmetry": "B3g", "kinetic_energy_and_motion": "O 57%, V 37%; stretches V–O"}, {"frequency_cm-1": 216, "symmetry": "Ag", "kinetic_energy_and_motion": "V 48%, O 27%, Sr 26%"}, {"frequency_cm-1": 232, "symmetry": "B2g", "kinetic_energy_and_motion": "O 65%, V 31%"}, {"frequency_cm-1": 313, "symmetry": "B3g", "kinetic_energy_and_motion": "O 97%"}, {"frequency_cm-1": 320, "symmetry": "B2g", "kinetic_energy_and_motion": "O 98%"}, {"frequency_cm-1": 335, "symmetry": "Ag", "kinetic_energy_and_motion": "O 100%"}, {"frequency_cm-1": 335, "symmetry": "B3g", "kinetic_energy_and_motion": "O 91%"}, {"frequency_cm-1": 352, "symmetry": "B2g", "kinetic_energy_and_motion": "O 83%, V 16%"}, {"frequency_cm-1": 488, "symmetry": "Ag", "kinetic_energy_and_motion": "O 81%, V 18%"}, {"frequency_cm-1": 531, "symmetry": "B3g", "kinetic_energy_and_motion": "O 100%; stretches V–O"}, {"frequency_cm-1": 552, "symmetry": "B2g", "kinetic_energy_and_motion": "O 100%; stretches V–O"}, {"frequency_cm-1": 579, "symmetry": "Ag", "kinetic_energy_and_motion": "O 94%; stretches V–O"}, {"frequency_cm-1": 618, "symmetry": "Ag", "kinetic_energy_and_motion": "O 81%, V 18%; stretches V–O"}], "optical_modes_by_where_symmetry_allows_them": {"Raman": "7Ag + 7B2g + 7B3g", "infrared": "9B1u + 9B2u + 9B3u"}}, "ground_state": {"method": "r²SCAN+U", "program": "dft", "energy_above_hull_meV_per_atom": 10, "magnetic_order": "antiferromagnetic", "kind_of_order_is_decided_in_this_method": false}, "notes_on_the_results": {"notes": ["In frozen waves, with the same functional and other k-points, the mode nearest to the one at 579 cm⁻¹ lies at 556, so that frequency is doubtful.", "In r²SCAN+U the crystal has no gap, so any laser would be in resonance.", "Its harmonic spectrum, by frozen waves, has a mode of 498i cm⁻¹ at q = (1/2, 1/2, 0), so the crystal may distort at 0 K, and all of this is for the undistorted structure. r²SCAN can invent an imaginary mode in a magnetic metal: in our test it gave a stable ferromagnet (hcp Co) a large one, in two programs.", "The remaining notes are on the crystal's structure and ground state.", "The crystal's structure is within 0.1 Å of space group I4/mmm.", "The crystal's relaxation began in space group I4/mmm with 17 atoms in the primitive cell, and didn't keep that symmetry.", "The magnetic order is undecided, since the states that were compared may fill their orbitals differently.", "The crystal comes out as a metal with its U, which suits insulators: a U favours moments, and an order of charges or orbitals that would open a gap can be missed."]}, "run_times": {"this_property": ["r²SCAN+U finite-difference Γ-point phonons with their ground state (34 atoms, 225 k-points, spin-polarised): 2.8 h on 32 vCPUs (AMD EPYC)."]}}